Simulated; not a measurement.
{"formula": "Tl6WO12", "space_group": "R-3", "property": "spin–orbit splittings at the band edges", "method": {"name": "r²SCAN with spin–orbit coupling", "program": "dft", "known_error": "In our tests on 11 semiconductors with no atom heavier than tellurium, r²SCAN's split-off energies were typically 5% under the measured ones (in Carrier and Wei, arXiv:cond-mat/0403409), while its gaps are usually too narrow, and its spin splittings have had only one test against measurement (Sakano et al., arXiv:1205.3005)."}, "notes": ["The bands, and so the gap, were made self-consistent with spin–orbit coupling, with no atom moved.", "The crystal has an inversion, which with time reversal keeps every level twofold, so no band's spins are split.", "Coordinates of k are in the reciprocal axes of the conventional cell."], "values": {"r²SCAN_gap_without_the_coupling_eV": 0.55, "r²SCAN_gap_with_the_coupling_eV": 0.54, "valence_top_at": "near k = (0.08, 0, 0.25)", "conduction_bottom_at": "Γ", "valence_spin_splitting_meV": 0, "valence_spin_splitting_coefficient_α_eV_Å": 0, "conduction_spin_splitting_meV": 0, "conduction_spin_splitting_coefficient_α_eV_Å": 0}, "structure": {"cell": {"a": 9.77, "c": 9.399}, "sites": [["Tl", "18f", 0.0415, 0.2555, 0.6516], ["W", "3a", 0, 0, 0], ["O", "18f", 0.0199, 0.2225, 0.3969], ["O", "18f", 0.0247, 0.1748, 0.8861]], "relaxed_in": "r²SCAN", "starting_structure": "a calculated one from the Materials Project"}, "ground_state": {"method": "r²SCAN", "program": "dft", "energy_above_hull_meV_per_atom": 0, "magnetic_order": "none"}, "notes_on_the_results": {"notes": ["Without the coupling, neither edge is a threefold level that lies clear of the other bands, so no split-off energy is given.", "The remaining notes are on the crystal's structure and ground state.", "At its size, the gap in r²SCAN is typically 20 to 40% too narrow, by our tests, and can be under half the real one."]}, "run_times": {"this_property": ["r²SCAN+SOC single point with band energies (19 atoms, 81 k-points, with a search for the band edges over many further k-points): 29 s on 16 vCPUs (Intel Xeon)."]}}